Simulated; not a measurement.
{"formula": "Pu2BrF4", "space_group": "R-3m", "property": "relaxed structure and formation energy", "method": {"name": "r²SCAN", "program": "dft", "known_error": "On compounds of Pa to Cm in our tests, with or without rVV10, it missed over 50 measured formation enthalpies by 0.07 to 0.08 eV per atom and 147 volumes by 2.2% on average."}, "notes": ["A learned potential took the relaxation's first steps, and DFT finished it. No distortion of lower symmetry was looked for, except any that an order of spins or orbitals brings, so the crystal may be unstable against one.", "The values with spin–orbit coupling rest on a further run, with no atom moved and the spins started along c. All the others leave it out. With Pa to Cm we haven't tested the coupling's effect on the formation energy against measurement, and it can differ much between functionals and between programs.", "The hull is built from a list of measured and predicted phases of these elements, in the same method. Most of those were relaxed by a learned potential and then loosely by DFT, which in a few left the potential's cell as it was.", "In our tests the cohesive energies of Th to Cm missed by up to 1 eV per atom.", "The density takes Pu's mass number as 244.", "A label such as F1 counts that element's sites, in the structure's order.", "Our list of phases has no other structure of this formula, so none was compared.", "A partly filled 5f shell has several states in r²SCAN, and a calculation can end in one that is up to 0.1 eV per atom above the lowest, with another gap and another ranking of the magnetic orders. In our tests, r²SCAN's volumes for metals with moments on plutonium ran from 6% too small to 10% too large.", "The moments on plutonium are the spins alone, without the orbital moment, which opposes the spin and is usually as large or larger. The real moments on plutonium, and their order, may be quite different, and in many such metals they vanish. With five 5f electrons plutonium's real moment is about 1 μB at most, and with six it is zero, so a larger spin here doesn't mean a larger real moment.", "Plutonium has no stable isotope, so this crystal is radioactive.", "Without a U, r²SCAN can turn an insulating oxide or halide with moments into a metal.", "r²SCAN can give a metal moments that are too large, or that the real one lacks, and can choose the wrong order."], "caution": "Some of these results are doubtful; see the notes after them.", "values": {"formation_energy_eV_per_atom": -3.634, "energy_above_hull_meV_per_atom": 0, "cohesive_energy_eV_per_atom": 5.25, "band_gap_eV": 0.0, "states_at_fermi_level_per_eV_per_atom": 1.09, "unenhanced_sommerfeld_coefficient_mJ_per_K2_per_mol_of_atoms": 2.56, "density_g_per_cm3": 8.83, "volume_Å3_per_atom": 17.3, "magnetic_order": "ferromagnetic", "kind_of_order_is_decided_in_this_method": false, "net_moment_μB_per_formula_unit": 11.0, "formation_energy_with_spin_orbit_eV_per_atom": -3.561, "band_gap_with_spin_orbit_eV": 0.0, "states_at_fermi_level_with_spin_orbit_per_eV_per_atom": 1.26, "dimensions_of_bonding": 3, "is_polar": false, "nearest_neighbours_Å": {"Pu–F": 2.41, "Br–F": 3.28}, "neighbours": {"Pu": "7 F (4 at 2.41 and 3 at 2.60 Å) and 3 Br at 3.34 Å", "Br": "8 F (6 at 3.28 and 2 at 3.31 Å) and 6 Pu at 3.34 Å", "F1": "4 Pu (1 at 2.41 and 3 at 2.60 Å)", "F2": "3 Pu at 2.41 Å"}, "lowest_mixture_of_other_formulas": [{"formula": "PuF3", "space_group": "P6_3cm", "share_of_atoms": 0.762, "formation_energy_eV_per_atom": -4.194, "structure_is_by_analogy": true}, {"formula": "Pu2Br5", "space_group": "P2_1/m", "share_of_atoms": 0.2, "formation_energy_eV_per_atom": -1.981, "structure_is_by_analogy": true}, {"formula": "Pu", "space_group": "C2/m", "share_of_atoms": 0.038, "formation_energy_eV_per_atom": -0.025, "lies_below_the_elements_reference": true, "structure_is_from": "the Materials Project"}], "energy_above_that_mixture_meV_per_atom": -42}, "structure": {"cell": {"a": 4.171, "c": 24.104}, "sites": [["Pu", "6c", 0, 0, 0.2372], ["Br", "3a", 0, 0, 0], ["F", "6c", 0, 0, 0.1372], ["F", "6c", 0, 0, 0.4254]], "relaxed_in": "r²SCAN", "before_relaxation": {"source": "a calculated one from the Alexandria database", "space_group": "R-3m", "cell": {"a": 4.193, "c": 24.324}, "sites": [["Pu", "6c", 0, 0, 0.2376], ["Br", "3a", 0, 0, 0], ["F", "6c", 0, 0, 0.1381], ["F", "6c", 0, 0, 0.4243]]}}, "notes_on_the_results": {"notes": ["The states at the Fermi level are averaged over about 0.1 eV. Its bands overlap so little that this average may be what gives it most of them, so they and the Sommerfeld coefficient are only rough.", "Another state ties with parallel spins, which are shown by convention.", "Through its 3 Br and 7 F, Pu shares faces with 6 Pu, edges with 6 Pu, and corners with 3 Pu.", "The formation energy is relative to distorted δ-Pu (not its usual form, antiferromagnetic in r²SCAN, unlike the real metal), solid Br₂ and F₂ molecules.", "The relaxed crystal is itself among the listed phases, one from Alexandria.", "The magnetic order is undecided, since the lowest states are too close to rank with confidence.", "A distortion to a lower symmetry strains the crystal by up to 0.9% and shifts atoms by up to 0.05 Å, which is averaged out in the structure that is given. Before that averaging, Pu has 7 F at 2.40 to 2.62 Å.", "Any gap is under 0.05 eV, as the valence and conduction bands touch or nearly do. They are at most 0.01 eV apart. DFT can miss strong correlation in the 5f bands of plutonium, so the real states at the Fermi level may be quite different.", "Spin–orbit coupling's change in the states at the Fermi level is so large that it may come from a sharp peak in the density of states, and is then unreliable."]}, "run_times": {"relaxation_and_ground_state": ["The learned potential PET-OMat, first guess at the structure, which DFT may not use (7 atoms): 7 s on 4 vCPUs (Intel Xeon).", "r²SCAN single point, 11 runs (spin-polarised): from 26 s (7 atoms, 100 k-points) to 1.9 min (7 atoms, 196 k-points, light settings) on 4 vCPUs (Intel Xeon), summing to 13 min.", "r²SCAN single point, 9 runs (14 atoms, spin-polarised): from 11 s (128 k-points, light settings) to 2.0 min (360 k-points) on 16 vCPUs, summing to 6.6 min.", "r²SCAN relaxation, 4 runs (spin-polarised): from 55 s (7 atoms, 392 k-points, 6 steps) to 2.6 min (7 atoms, 720 k-points, 2 steps) on 16 vCPUs (Intel Xeon), summing to 7.7 min.", "r²SCAN single point with band energies, 2 runs (7 atoms, 720 k-points, spin-polarised): 54 s (bands at 20 k-points) and 83 s (bands at 487 k-points) on 16 vCPUs.", "r²SCAN single point with density of states (7 atoms, 147 k-points, 1,176-point k-mesh for the density of states, spin-polarised): 26 s on 16 vCPUs (Intel Xeon).", "r²SCAN+SOC single point with density of states (7 atoms, 147 k-points, 1,176-point k-mesh for the density of states): 3.6 min on 16 vCPUs (Intel Xeon).", "Together these used 6.3 vCPU-hours."]}}